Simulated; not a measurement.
{"formula": "BaSr2V2O8", "space_group": "R-3m", "property": "surface energy and band edges", "of": {"face": "(0 0 0 1)", "termination": "Sr, with 3 O at 0.51 Å beneath it as cut"}, "method": {"name": "r²SCAN on a slab, with HSE06 for the band edges that are marked so", "program": "dft", "known_error": "In our tests on ten faces, ionisation energies were on average 0.4 eV off in HSE06 and 0.8 in r²SCAN, and up to 1.1 and 1.7 too low (MgO), and seven faces' affinities 0.3 and 0.4 eV off on average, and up to 0.9 and 1.2; the surface energy is untested."}, "notes": ["The cut breaks 21.7 Sr–O (2.62 Å) bonds per nm², for the two new faces together.", "The slab is bare and stoichiometric. A learned potential (PET-OMat) chose its cut and starting positions, from which r²SCAN relaxed it, with its middle held. A reconstruction may have been missed.", "The remaining notes are on the crystal's structure and ground state.", "In our tests on thirteen oxides of pentavalent V, the gap in r²SCAN was from 13% narrower than the measured one to 30% wider, and more often wider."], "caution": "Some of these results are doubtful; see the notes after them.", "structure": {"cell": {"a": 5.651, "c": 20.487}, "sites": [["Ba", "3a", 0, 0, 0], ["Sr", "6c", 0, 0, 0.2036], ["V", "6c", 0, 0, 0.4091], ["O", "6c", 0, 0, 0.3258], ["O", "18h", 0.164, 0.836, 0.562]], "relaxed_in": "r²SCAN", "starting_structure": "a calculated one, made by putting other elements into a structure from the Materials Project or the Crystallography Open Database and relaxing it with the learned potential PET-OMat", "slab": {"atoms": 39, "thickness_A": 20.5, "surface_cell": {"a": 5.65, "b": 5.65, "gamma": 120.0}}}, "values": {"surface_energy_J_per_m2": 0.75, "ionisation_energy_eV": 5.09, "electron_affinity_eV": 0.97, "ionisation_energy_hse06_eV": 5.81, "electron_affinity_hse06_eV": 0.48, "gap_at_face_eV": 4.12, "tensile_surface_stress_averaged_over_directions_N_per_m": 0.7, "outer_atoms_move_out_from_slab_middle_A": {"Sr": -0.2}}, "ground_state": {"method": "r²SCAN", "program": "dft", "energy_above_hull_meV_per_atom": 0, "magnetic_order": "none"}, "notes_on_the_results": {"notes": ["Relaxed in a learned potential, the crystal itself gains a little by distorting, which may have lowered this surface energy by up to 0.06 J/m².", "The surface stress isn't converged with thickness: a thinner slab gives 1.0 N/m."]}, "run_times": {"this_property": ["The learned potential PET-OMat, first guess at the structure, which DFT may not use (13 atoms): 8 s on 4 vCPUs (Intel Xeon).", "The learned potential PET-OMat, screening and relaxations of candidate slabs, 3 runs (at most 128 atoms): from 2.1 min (1 face) to 8.1 min (14 faces) on 16 vCPUs (AMD EPYC), summing to 13 min.", "r²SCAN relaxation in a fixed cell, 5 runs (cell with vacuum): from 11 s (39 atoms, 9 k-points, 5 steps) to 96 s (130 atoms, 6 k-points, 6 steps) on 16 vCPUs (AMD EPYC), summing to 3.6 min.", "r²SCAN relaxation in a fixed cell (26 atoms, 9 k-points, cell with vacuum, 4 steps): 21 s on 4 vCPUs (AMD EPYC).", "r²SCAN single point, 6 runs (cell with vacuum): from 16 s (52 atoms, 9 k-points) to 66 s (130 atoms, 6 k-points) on 16 vCPUs (AMD EPYC), summing to 3.0 min.", "r²SCAN single point, 6 runs: from 7 s (13 atoms, 4×4×4 k-mesh) to 28 s (39 atoms, 16 k-points, cell with vacuum) on 4 vCPUs (AMD EPYC), summing to 93 s.", "r²SCAN single point with band energies, 3 runs (cell with vacuum): from 17 s (39 atoms, 16 k-points, bands at 12 k-points) to 2.2 min (130 atoms, 6 k-points, bands at 17 k-points) on 16 vCPUs (AMD EPYC), summing to 3.6 min.", "r²SCAN single point with band energies, 2 runs (13 atoms, bands at 1 k-point): 6 s (36 k-points) and 6 s (49 k-points) on 4 vCPUs (AMD EPYC).", "HSE06 single point with band energies (13 atoms, 36 k-points, bands at 3 k-points): 16 s on 16 vCPUs (AMD EPYC).", "HSE06 single point, 3 runs (cell with vacuum): from 20 s (26 atoms, 9 k-points) to 2.1 min (78 atoms, 4 k-points) on 16 vCPUs (AMD EPYC), summing to 4.3 min.", "Together these used 7.5 vCPU-hours.", "These runs were for 3 cuts of its faces together."]}}